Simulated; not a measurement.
{"formula": "Sr3MoO6", "space_group": "P2_1/c", "property": "large polarons", "method": {"name": "r²SCAN, by Fröhlich's model and Feynman's solution of it, from the band masses, the Born charges and the vibrations at Γ", "program": "dft", "known_error": "In our tests on six simple semiconductors and halides, the electrons' coupling lay within 20% of the value that follows from measurements in five (listed by Devreese, arXiv:cond-mat/0004497) and was half of it in CuCl (whose measured phonon we took from memory), and holes, edges of d or f bands and compounds of Pb, Bi or Po weren't tested."}, "notes": ["Masses are in electron masses, at the polar phonons' energy from each band edge, and α is the Fröhlich coupling. The model leaves out short-range forces, which can trap a carrier whatever its α.", "Here k is in the reciprocal vectors of the cell that is given.", "The remaining notes are on the crystal's structure and ground state.", "The gap in r²SCAN is typically 20 to 30% too narrow, by our tests."], "values": {"electron_frohlich_coupling": 3.24, "electron_polaron_binding_meV": 216, "electron_polaron_mass_m_e": 2.4, "hole_frohlich_coupling": null, "hole_polaron_binding_meV": null, "hole_polaron_mass_m_e": null, "mean_longitudinal_polar_phonon_meV": 64}, "structure": {"cell": {"a": 5.809, "b": 6.07, "c": 10.154, "beta": 124.84}, "sites": [["Sr", "2a", 0, 0, 0], ["Sr", "4e", 0.2598, 0.0532, 0.7453], ["Mo", "2d", 0.5, 0, 0.5], ["O", "4e", 0.1805, 0.0465, 0.2828], ["O", "4e", 0.2752, 0.6727, 0.0449], ["O", "4e", 0.3989, 0.2369, 0.0646]], "relaxed_in": "r²SCAN", "starting_structure": "a calculated one from the Alexandria database"}, "ground_state": {"method": "r²SCAN", "program": "dft", "energy_above_hull_meV_per_atom": 13, "magnetic_order": "none"}, "notes_on_the_results": {"notes": ["ε∞ is 4.20 and ε₀ is 24.1, and 1/ε∞ − 1/ε₀, as a mean over directions, is 0.196. The longitudinal polar modes that screen most lie between 27 and 87 meV. One mean stands for them only roughly.", "Electrons, at Γ: the conductivity mass is 1.1, and α uses ⟨√m⟩² = 1.2. Summed over the polar modes, α is 3.24, and with a mean phonon of 64 meV the length √(ħ/2mω) is 7.1 Å. The polaron is bound by 216 meV, and its mass is 2.4. Another valley at the zone-boundary point k = (0.5, 0.5, −0.5), 0.07 eV further from the gap, is left out.", "Holes, at the zone-boundary point k = (0, 0.5, 0.5): the conductivity mass is 5.0, and α uses ⟨√m⟩² = 5.3, over 2 bands. Summed over the polar modes, α is 6.79, and with a mean phonon of 64 meV the length √(ħ/2mω) is 3.4 Å. The polaron is bound by 499 meV, and its mass is 77. The bands' mixing, which is left out, would make the polaron heavier. By direction and band, the masses run from about 2.0 to 20 or more, so one mass stands for them only roughly. The polaron's binding and mass are unsure, since so strongly coupled a carrier may well trap itself and hop, which a large polaron's model doesn't describe. None of these numbers for the holes counts as a value, since in r²SCAN another valley at the zone-boundary point k = (0.5, 0, 0), or a flat stretch of the band, lies within 0.05 eV of their edge, and the model leaves that out.", "The remaining notes are on the crystal's structure and ground state.", "The crystal lies 13 meV per atom above another structure of this formula, one built by analogy with a form of Sr₃WO₆, in space group P1."]}, "run_times": {"this_property": ["r²SCAN DFPT Γ-point phonons, permittivity and Born charges with their ground state (20 atoms, 60 k-points, 60-point k-mesh for the density and further k-points of its own for the field's response): 72 s on 16 vCPUs (AMD EPYC).", "r²SCAN single point with band energies, 2 runs (20 atoms, 36 k-points, bands at 105 k-points): 14 to 20 s each on 16 vCPUs.", "r²SCAN single point with band energies, 6 runs (20 atoms, 36 k-points): from 13 s (bands at 5 k-points) to 17 s (bands at 15 k-points) on 4 vCPUs (AMD EPYC), summing to 88 s.", "Together these used 34 vCPU-minutes."]}}